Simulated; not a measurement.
{"formula": "TlEuMo2O8", "space_group": "P4/nnc", "property": "orbital make-up of the electronic states", "method": {"name": "r²SCAN, with Löwdin's projections of the states", "program": "our DFT code", "known_error": "In our tests on 61 crystals, our DFT code and VASP agreed within 0.05 eV on a centre and 1 point on a share nine times in ten, but another choice of orbitals often changes a share by 10 to 60% of itself, and typically moves a centre by 0.1 eV, or by 0.3 for an early metal's d and 0.7 for a metal's p."}, "notes": ["Our DFT code projects the states on free atoms' orbitals, made orthogonal by Löwdin's method, and our own script averages over energy, so counts and shares are approximate.", "A shell's centre is the mean energy of the middle 80% of its filled states, over all its element's atoms, and its marks are the means around their 10% and 90% points. Its count includes its share of the bonds, so a formally empty shell has one too.", "What a shell has below the lowest energy that is counted, as in the 2s bands of N, O and F, is left out, so its count can be short.", "Energies are from the valence-band top, and states are counted down to −12 eV, or −17 for Tl 6s. A shell may have gaps between its marks, so its centre is a mean and needn't be a level. Weight in a distant band can pull a mark far out, and the centre too.", "The shares of the highest filled and the lowest empty state are means over any states that are degenerate with them. Those within 0.3 eV can differ, since a flatter band nearby can outweigh that state.", "The rest of the states lies in shells that aren't named, such as most elements' outer s, or in no orbital, as between the atoms. Most metals' empty p shells aren't projected on, so their neighbours' counts and shares take in part of that weight.", "The d shell of Eu is wide enough to take in part of the neighbours' states, so its weight in the filled states can be too high.", "These states are calculated without spin–orbit coupling, which would split Eu 4f and Tl 6p.", "The remaining notes are on the crystal's structure and ground state.", "r²SCAN puts Eu's filled 4f levels too high, which narrows the gap of a compound of divalent Eu or closes it, and its volume can be 5% too small. It also binds trivalent Eu too weakly, by about 0.6 eV for each Eu atom beyond its usual error, in our test against measurement.", "Beside the open 4f shell of trivalent Ce, Eu or Yb, the gap in r²SCAN usually opens at the 4f levels, and was 4 to 8 times too narrow in our tests on five oxides.", "r²SCAN can choose the wrong magnetic order, or give one to a crystal that really has none."], "caution": "The crystal's structure or ground state is in some doubt; see the notes after the results.", "values": {"filled_shells": {"Tl 6s": {"electrons_per_atom": 1.9, "centre_eV": -2.52, "lower_mark_eV": -4.9, "upper_mark_eV": -0.3}, "Tl 6p": {"electrons_per_atom": 0.4, "centre_eV": -2.66, "lower_mark_eV": -4.5, "upper_mark_eV": -1.0}, "Eu 5d": {"electrons_per_atom": 1.1, "centre_eV": -3.23, "lower_mark_eV": -4.7, "upper_mark_eV": -1.2}, "Eu 4f": {"electrons_per_atom": 6.2, "centre_eV": -0.87, "lower_mark_eV": -1.7, "upper_mark_eV": -0.3}, "Mo 4d": {"electrons_per_atom": 3.4, "centre_eV": -3.93, "lower_mark_eV": -4.7, "upper_mark_eV": -2.8}, "O 2p": {"electrons_per_atom": 4.7, "centre_eV": -2.21, "lower_mark_eV": -4.3, "upper_mark_eV": -0.6}}, "shares_within_0.3_eV_of_the_valence_band_top_percent": {"O 2p": 54, "Eu 4f": 34, "Tl 6s": 9, "Mo 4d": 1, "the rest": 2}, "shares_within_0.3_eV_of_the_conduction_band_bottom_percent": {"Eu 4f": 86, "O 2p": 11, "Mo 4d": 1, "the rest": 1}, "shares_of_the_highest_filled_state_percent": {"O 2p": 64, "Eu 4f": 22, "Tl 6s": 13, "the rest": 2}, "shares_of_the_lowest_empty_state_percent": {"Eu 4f": 96, "Mo 4d": 3, "O 2p": 1, "the rest": 1}, "other_spins_edge_below_the_valence_band_top_eV": 0.11, "other_spins_edge_above_the_conduction_band_bottom_eV": 3.27, "top_and_bottom_have_opposite_spins": false}, "structure": {"origin_choice": 2, "cell": {"a": 6.261, "c": 9.482}, "sites": [["Tl", "2a", 0.25, 0.25, 0.25], ["Eu", "2b", 0.25, 0.25, 0.75], ["Mo", "4d", 0.25, 0.75, 0], ["O", "16k", 0.0537, 0.637, 0.1116]], "relaxed_in": "r²SCAN", "starting_structure": "a calculated one from the Materials Project"}, "ground_state": {"method": "r²SCAN", "program": "our DFT code", "energy_above_hull_meV_per_atom": 0, "magnetic_order": "ferromagnetic", "kind_of_order_is_decided_in_this_method": false}, "notes_on_the_results": {"notes": ["The remaining notes are on the crystal's structure and ground state.", "Its Eu has a moment of about 6 μB, which marks it as trivalent, or nearly so. The real trivalent ion has no moment in its ground state, since its orbital moment, which is left out here, cancels its spin. r²SCAN also puts its one empty majority-spin 4f level at or just above the Fermi level, which closes any real gap or makes it far too narrow.", "The magnetic order is undecided, since the lowest states are too close to rank with confidence.", "The gap depends on the order: in r²SCAN and on the same k-points, another state, with opposed spins and no net moment, has a gap that is 0.16 eV wider."]}, "run_times": {"this_property": ["Our DFT code, r²SCAN single point with density of states (24 atoms, 75 k-points, 486-point k-mesh for the density of states, spin-polarised): 59 s on 16 vCPUs (AMD EPYC)."]}}